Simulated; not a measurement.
{"material": "amorphous SiO₂/largely crystalline HfO₂ with an oxide layer of 75% Na and 25% Mo", "family": "dipole layers between amorphous silica and largely crystalline hafnia", "design": {"dopant": "Na", "codopant": "Mo", "share": 25}, "added_cations_1e14_per_cm2": {"Mo": 1.81, "Na": 5.44}, "method": "Learned potentials made this structure. NEP89 quenched the two films, and PET-MAD relaxed them, and then, with every mass set to 25 u, melted the middle of the stack at 5000 K, held it at 3200 K for 4.5 ps, cooled it to 1400 K in 9 ps and then to 100 K, and relaxed it. r²SCAN at 500 eV (PAW, Γ point, dipole correction) then relaxed it for up to 12 steps, towards 0.12 eV/Å. Atoms tagged 0 stayed where the potentials put them, and those tagged 2 moved as one body. The undoped stacks' and crystalline oxides' values were calculated beforehand in the DFT code, with the same PAW files. A threshold shift is the vacuum step of a blank, which is the same stack with a layer of HfO₂, less this stack's.", "check_against_measurements": "This method missed its check: for six elements, differences between mean shifts were 0.32 V off, where 0.25 was allowed and predicting no change gives 0.44. That supports a large change's direction, and not its size. The other quantities are unchecked. No measured shift was compared for Mo. No measured shift was compared for Na.", "limits": "There is no silicon channel, gate metal or fixed charge, and the layer was put at the interface by hand. The potentials have no explicit long-range electrostatics. PET-MAD's energies favour large dipoles more than r²SCAN's do, so it probably exaggerates differences between layers. The slab's free faces can set its gap. The melt's height is fixed by an assumed volume for each oxide, which the added thickness mostly repeats.", "note": "This is one small glass. Its step scatters from glass to glass by 0.6 to 1.2 V, depending on the layer, so only the mean of many is a prediction. A state's shares are as the DFT code divides it among the atoms, and another division would give other shares.", "zero_of_the_shifts": "The blank only adds HfO₂ to HfO₂, which should shift nothing, yet its vacuum step lies 0.26 ± 0.05 V from that of the stack with no layer, for an unknown cause. So the zero of these shifts is unsure by about that much, and those from the blank were mostly more negative than the measured ones.", "threshold_shift_of_all_cells_V": {"mean": -1.388, "standard_error": 0.07, "cells": 127, "mean_from_the_stack_with_no_layer": -1.122}, "r2SCAN": {"vacuum_step_hafnia_less_silica_eV": 0.117, "slab_gap_eV": 2.961, "highest_filled_state_shares": {"O": 0.94, "Si": 0.0, "Hf": 0.05, "Na": 0.0, "Mo": 0.0}, "lowest_empty_state_shares": {"O": 0.41, "Si": 0.0, "Hf": 0.04, "Na": 0.02, "Mo": 0.53}, "threshold_shift_V": -1.346, "largest_force_left_eV_per_angstrom": 0.322, "dopants": {"Mo": {"effective_coordination_number": 3.89, "oxygen_bond_angstrom": 1.767, "share_of_its_oxygens_on_Si": 0.12, "share_of_its_oxygens_on_Hf": 0.38}, "Na": {"effective_coordination_number": 4.28, "oxygen_bond_angstrom": 2.41, "share_of_its_oxygens_on_Si": 0.45, "share_of_its_oxygens_on_Hf": 0.5}}, "Si_O_Si_bridges": 43, "oxygens_on_one_Si": 9, "O_O_bonds": 0}, "structure_from_the_learned_potentials": {"cell_angstrom": [10.5, 10.5, 29.0], "elements": "O Si O O Si Si O O O O O Si O Si O Si O O Si O O O O Si Si O Si O Si O Si O O O Si Si O O Si O O O Si O Si O Si Si Si O O O Si Si O O O Si O O O O O O O Si O O O O O O O O O Hf Hf O O O O O O O O Hf O O O O O O O Hf O O O O O O Hf Hf O O O O Hf O Hf Hf O O O Hf Hf O O O O Hf O O O Hf O Hf O O O Hf Hf Hf O Hf O Hf O Hf Hf Hf Hf O O Hf O Na O Mo Na O O Na O Na Na O O O Na O Mo", "tags": "10000011001001100010110110111100101010111001000100110000111000100000101021221112222212211222121221111221111112211112122111212222222222111122111111111111111111111", "positions_angstrom": [[8.366, 9.434, 9.717], [5.124, 1.172, 6.31], [5.323, 3.706, 8.648], [8.865, 1.651, 6.012], [7.66, 2.62, 6.531], [10.136, 1.412, 6.983], [9.243, 4.158, 10.147], [3.757, 0.429, 10.405], [8.237, 4.099, 6.279], [4.528, 6.225, 8.654], [7.354, 8.214, 15.718], [8.641, 9.618, 8.139], [7.549, 8.554, 5.288], [3.343, 0.859, 13.515], [3.756, 5.096, 12.642], [0.167, 6.698, 8.674], [8.772, 8.165, 7.437], [3.753, 8.69, 9.115], [2.864, 9.963, 9.491], [9.89, 0.076, 7.861], [8.397, 6.315, 14.029], [4.785, 0.826, 12.72], [0.75, 8.021, 7.877], [1.264, 7.87, 11.064], [1.71, 8.553, 14.008], [2.434, 0.303, 8.173], [7.215, 8.735, 10.659], [7.742, 7.921, 11.888], [2.754, 5.149, 11.384], [2.448, 6.737, 11.083], [5.025, 7.752, 8.698], [9.002, 6.321, 5.469], [5.995, 1.806, 10.391], [10.246, 2.674, 8.011], [0.596, 3.138, 15.161], [6.013, 2.256, 8.844], [5.432, 6.448, 14.449], [3.163, 4.462, 7.25], [10.116, 3.029, 9.617], [2.435, 1.811, 12.511], [6.125, 9.839, 11.16], [3.552, 1.296, 5.929], [1.809, 5.321, 6.948], [2.645, 7.276, 14.39], [9.44, 5.14, 6.497], [1.423, 5.681, 8.501], [2.34, 0.419, 6.563], [1.157, 2.725, 12.171], [8.935, 7.883, 5.829], [7.305, 10.165, 7.415], [1.658, 9.277, 10.349], [0.312, 2.709, 13.551], [4.047, 4.688, 8.642], [1.264, 8.144, 6.328], [5.156, 1.198, 7.947], [0.493, 4.634, 6.228], [6.239, 7.765, 9.753], [5.17, 0.628, 11.173], [0.483, 2.191, 10.707], [9.471, 5.82, 7.975], [0.996, 1.225, 6.158], [10.416, 8.448, 5.425], [1.437, 4.301, 11.827], [2.024, 6.709, 6.082], [6.22, 2.295, 5.819], [6.49, 9.203, 6.367], [7.465, 2.416, 8.135], [5.609, 8.139, 7.222], [0.011, 7.158, 10.226], [2.268, 9.375, 6.041], [3.298, 4.412, 10.051], [5.518, 10.246, 5.632], [4.416, 5.077, 23.662], [3.074, 4.993, 19.75], [6.9, 10.326, 21.895], [8.375, 3.326, 23.282], [1.55, 8.576, 18.395], [8.38, 8.561, 19.192], [2.664, 6.835, 17.996], [1.651, 3.323, 21.896], [4.418, 8.575, 23.659], [6.898, 3.327, 21.899], [9.623, 3.334, 21.694], [4.419, 1.576, 23.659], [5.434, 8.666, 19.982], [5.786, 5.077, 22.189], [4.376, 10.328, 21.702], [1.066, 1.912, 16.092], [1.51, 4.518, 15.178], [1.651, 6.822, 21.898], [1.976, 1.571, 23.709], [9.67, 1.578, 23.648], [8.377, 1.598, 19.197], [0.537, 5.073, 22.181], [2.543, 10.273, 17.934], [7.23, 8.577, 23.71], [1.975, 5.07, 23.711], [0.287, 1.563, 20.025], [5.567, 3.407, 18.084], [2.905, 1.55, 19.779], [4.649, 2.307, 16.492], [0.54, 8.572, 22.179], [4.372, 6.828, 21.703], [5.433, 1.565, 20.162], [0.308, 8.511, 20.042], [4.938, 0.688, 17.717], [6.526, 5.096, 18.302], [3.675, 1.465, 14.948], [1.515, 1.548, 18.206], [0.541, 1.572, 22.178], [7.231, 1.575, 23.709], [0.157, 6.758, 17.976], [0.052, 10.289, 18.049], [9.315, 10.36, 19.579], [4.209, 3.158, 19.619], [1.976, 8.574, 23.709], [2.936, 3.114, 17.828], [6.9, 6.826, 21.9], [1.653, 10.323, 21.893], [1.615, 5.068, 18.456], [5.575, 5.109, 20.099], [7.695, 3.207, 13.236], [9.669, 5.078, 23.655], [9.448, 3.215, 19.6], [9.671, 8.574, 23.65], [8.376, 6.824, 23.283], [4.371, 3.331, 21.704], [9.623, 6.827, 21.694], [7.229, 5.076, 23.712], [3.121, 3.322, 23.288], [8.377, 10.324, 23.279], [5.788, 1.575, 22.188], [9.626, 10.326, 21.694], [3.123, 10.322, 23.285], [2.964, 8.62, 19.781], [9.447, 6.892, 19.562], [6.596, 2.329, 15.702], [4.207, 6.958, 19.558], [3.123, 6.822, 23.288], [5.789, 8.576, 22.187], [3.42, 5.4, 14.588], [8.615, 0.812, 14.426], [0.317, 3.414, 18.178], [4.208, 10.448, 19.473], [0.85, 8.181, 12.587], [0.015, 6.476, 15.569], [8.354, 5.056, 19.225], [7.092, 6.59, 15.155], [5.261, 7.486, 12.427], [5.504, 6.741, 18.019], [2.646, 9.87, 13.617], [8.995, 8.844, 13.588], [7.454, 5.42, 16.468], [8.725, 5.794, 11.67], [10.262, 0.082, 15.847], [4.381, 4.198, 15.702], [0.55, 8.723, 15.079], [0.345, 5.164, 20.067], [6.529, 8.864, 17.849], [9.48, 3.418, 15.542], [8.077, 2.45, 14.711]]}, "structure_after_r2SCAN": {"cell_angstrom": [10.5, 10.5, 29.0], "elements": "O Si O O Si Si O O O O O Si O Si O Si O O Si O O O O Si Si O Si O Si O Si O O O Si Si O O Si O O O Si O Si O Si Si Si O O O Si Si O O O Si O O O O O O O Si O O O O O O O O O Hf Hf O O O O O O O O Hf O O O O O O O Hf O O O O O O Hf Hf O O O O Hf O Hf Hf O O O Hf Hf O O O O Hf O O O Hf O Hf O O O Hf Hf Hf O Hf O Hf O Hf Hf Hf Hf O O Hf O Na O Mo Na O O Na O Na Na O O O Na O Mo", "tags": "10000011001001100010110110111100101010111001000100110000111000100000101021221112222212211222121221111221111112211112122111212222222222111122111111111111111111111", "positions_angstrom": [[8.317, 9.506, 9.712], [5.124, 1.172, 6.31], [5.323, 3.706, 8.648], [8.865, 1.651, 6.012], [7.66, 2.62, 6.531], [10.136, 1.412, 6.983], [9.036, 4.137, 10.066], [3.755, 0.434, 10.387], [8.237, 4.099, 6.279], [4.528, 6.225, 8.654], [7.208, 8.504, 15.384], [8.641, 9.618, 8.139], [7.549, 8.554, 5.288], [3.247, 1.078, 13.386], [3.574, 5.064, 12.613], [0.167, 6.698, 8.674], [8.772, 8.165, 7.437], [3.753, 8.69, 9.115], [2.86, 9.962, 9.482], [9.89, 0.076, 7.861], [8.403, 6.459, 13.938], [4.73, 0.959, 12.674], [0.75, 8.021, 7.877], [1.187, 7.928, 11.034], [1.67, 8.772, 13.905], [2.434, 0.303, 8.173], [7.187, 8.751, 10.662], [7.802, 7.97, 11.854], [2.668, 5.222, 11.311], [2.398, 6.825, 11.05], [5.025, 7.752, 8.698], [9.002, 6.321, 5.469], [6.027, 1.79, 10.378], [10.246, 2.674, 8.011], [0.398, 3.48, 14.951], [6.013, 2.256, 8.844], [5.344, 6.658, 14.162], [3.163, 4.462, 7.25], [9.982, 3.049, 9.584], [2.37, 2.004, 12.348], [6.048, 9.818, 11.215], [3.552, 1.296, 5.929], [1.809, 5.321, 6.948], [2.722, 7.573, 14.152], [9.44, 5.14, 6.497], [1.423, 5.681, 8.501], [2.34, 0.419, 6.563], [1.06, 2.874, 12.032], [8.935, 7.883, 5.829], [7.305, 10.165, 7.415], [1.626, 9.318, 10.31], [0.202, 2.932, 13.382], [4.047, 4.688, 8.642], [1.264, 8.144, 6.328], [5.156, 1.198, 7.947], [0.493, 4.634, 6.228], [6.261, 7.809, 9.707], [5.159, 0.658, 11.161], [0.356, 2.221, 10.653], [9.471, 5.82, 7.975], [0.996, 1.225, 6.158], [10.416, 8.448, 5.425], [1.28, 4.426, 11.586], [2.024, 6.709, 6.082], [6.22, 2.295, 5.819], [6.49, 9.203, 6.367], [7.465, 2.416, 8.135], [5.609, 8.139, 7.222], [-0.037, 7.194, 10.197], [2.268, 9.375, 6.041], [3.291, 4.443, 10.035], [5.518, 10.246, 5.632], [3.97, 5.538, 23.369], [2.653, 5.368, 19.325], [6.454, 10.787, 21.602], [7.929, 3.788, 22.988], [1.158, 9.038, 18.106], [7.954, 9.071, 18.86], [2.261, 7.3, 17.676], [1.204, 3.784, 21.603], [3.972, 9.036, 23.366], [6.451, 3.789, 21.606], [9.177, 3.796, 21.401], [3.972, 2.037, 23.366], [5.017, 9.07, 19.684], [5.339, 5.538, 21.896], [3.93, 10.79, 21.409], [0.802, 2.253, 15.88], [1.342, 4.838, 14.976], [1.204, 7.284, 21.605], [1.53, 2.032, 23.416], [9.224, 2.04, 23.355], [8.011, 2.096, 18.849], [0.091, 5.535, 21.888], [2.236, 10.694, 17.676], [6.784, 9.039, 23.417], [1.529, 5.532, 23.418], [-0.135, 2.026, 19.741], [5.326, 3.734, 17.896], [2.492, 1.968, 19.58], [4.501, 2.519, 16.358], [0.094, 9.034, 21.886], [3.926, 7.29, 21.41], [5.025, 1.977, 19.867], [-0.13, 8.982, 19.747], [4.776, 0.847, 17.468], [6.132, 5.494, 18.039], [3.496, 1.707, 14.806], [1.205, 1.944, 17.966], [0.094, 2.034, 21.885], [6.785, 2.037, 23.416], [-0.283, 7.248, 17.708], [-0.29, 10.746, 17.762], [8.921, 10.849, 19.273], [3.82, 3.547, 19.326], [1.53, 9.036, 23.416], [2.841, 3.166, 17.47], [6.453, 7.287, 21.606], [1.207, 10.785, 21.6], [1.098, 5.632, 18.22], [5.132, 5.585, 19.799], [7.449, 3.575, 12.988], [9.223, 5.54, 23.362], [9.085, 3.678, 19.301], [9.224, 9.036, 23.357], [7.93, 7.286, 22.99], [3.924, 3.793, 21.411], [9.177, 7.288, 21.401], [6.782, 5.537, 23.419], [2.675, 3.783, 22.995], [7.931, 10.786, 22.986], [5.342, 2.037, 21.895], [9.18, 10.788, 21.401], [2.677, 10.784, 22.992], [2.541, 9.021, 19.509], [8.981, 7.406, 19.291], [6.468, 2.595, 15.479], [3.814, 7.37, 19.23], [2.676, 7.284, 22.995], [5.342, 9.038, 21.894], [3.322, 5.613, 14.483], [8.482, 1.189, 14.112], [0.059, 3.886, 17.903], [3.845, 10.817, 19.211], [0.762, 8.318, 12.538], [-0.225, 6.729, 15.359], [7.949, 5.529, 18.967], [6.984, 6.85, 14.894], [4.56, 8.443, 12.79], [5.089, 7.126, 17.678], [2.58, 10.072, 13.413], [9.017, 8.924, 13.424], [7.19, 5.747, 16.278], [8.252, 5.601, 11.719], [10.087, 0.396, 15.538], [4.328, 4.454, 15.536], [0.56, 8.973, 15.022], [-0.106, 5.654, 19.797], [6.114, 9.284, 17.453], [9.285, 3.818, 15.234], [7.897, 2.795, 14.445]]}, "run_times": ["melt and quench of 2 cells with the learned potential PET-MAD, 64 runs (161 atoms): 1,928 to 7,036 s each on 4 vCPUs (AMD EPYC, Intel Xeon).", "r²SCAN relaxation, 127 runs (161 atoms): 103 to 718 s each on 16 vCPUs (AMD EPYC, Intel Xeon).", "HSE06 single point, 4 runs (161 atoms): 745 to 790 s each on 16 vCPUs (AMD EPYC, Intel Xeon)."]}